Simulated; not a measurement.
{"material": "amorphous Si₁₅As₅Te₅₀S₃₀", "nominal_atomic_percent": {"As": 5.0, "S": 30.0, "Si": 15.0, "Te": 50.0}, "how_its_cells_were_made": "A learned potential (a NEP) cooled 6 melts of about 100 atoms (starting temperature 1200 K) at 0.7 K/ps, under 0.3 GPa, and another, PET-MAD, annealed them. VASP, in r²SCAN+rVV10 without spin, then relaxed each glass's atoms and volume at 0 K. The melts were cooled under a load, which was chosen to bring six trial glasses near their measured densities. So fast a quench leaves more disorder than a real glass has, and the composition may really crystallise or unmix.", "caution": "Some of these results are doubtful; see the notes after them.", "cell": "Number 4 of 6. One cell's values scatter about the glass's.", "atoms_in_the_cell": {"As": 6, "S": 30, "Si": 15, "Te": 50}, "structure": {"method": "A learned potential's quench, last relaxed in r²SCAN+rVV10 by our DFT code.", "cubic_cell_side_angstrom": 14.838, "positions_angstrom": {"As": [[6.58, 0.45, 3.33], [5.56, 8.07, 3.23], [1.22, 9.69, 8.06], [2.53, 6.07, 3.35], [6.81, 11.35, 12.04], [13.44, 1.1, 14.15]], "S": [[1.88, 4.52, 11.6], [12.82, 10.36, 1.95], [12.27, 10.87, 6.11], [8.44, 5.27, 7.5], [8.34, 3.03, 10.2], [9.85, 1.96, 7.57], [14.21, 3.27, 13.65], [5.26, 6.15, 6.13], [7.92, 0.54, 5.17], [1.61, 14.81, 7.19], [12.76, 13.45, 1.08], [10.62, 13.25, 3.92], [9.47, 12.91, 6.92], [3.63, 2.25, 9.22], [8.93, 12.22, 12.18], [0.34, 12.34, 3.55], [10.28, 0.03, 10.58], [2.35, 2.85, 5.91], [1.95, 1.31, 12.12], [11.89, 2.83, 10.48], [3.09, 14.54, 4.04], [12.91, 13.98, 6.63], [13.6, 0.08, 12.09], [0.08, 0.9, 3.99], [11.95, 11.2, 13.36], [9.65, 11.51, 0.8], [6.35, 2.85, 7.13], [11.23, 1.53, 13.73], [0.4, 2.6, 9.06], [0.8, 11.48, 6.76]], "Si": [[13.64, 12.06, 7.25], [11.75, 11.64, 0.61], [8.19, 3.26, 8.08], [10.12, 1.95, 9.68], [14.21, 11.97, 1.7], [11.76, 1.07, 11.73], [1.99, 2.7, 10.5], [9.84, 10.89, 13.58], [6.77, 4.77, 6.18], [1.8, 0.88, 5.25], [8.73, 13.42, 4.98], [1.44, 3.11, 13.18], [11.32, 12.77, 5.86], [2.02, 1.97, 7.84], [1.24, 14.22, 2.99]], "Te": [[13.46, 12.29, 9.77], [4.2, 9.15, 11.04], [9.67, 8.77, 3.29], [4.03, 10.04, 2.28], [1.0, 8.23, 2.88], [5.54, 2.85, 3.29], [11.4, 8.36, 11.49], [12.94, 6.9, 0.32], [4.81, 7.03, 9.08], [12.73, 6.0, 12.53], [7.15, 9.83, 9.93], [6.33, 13.56, 8.41], [4.84, 7.5, 13.17], [12.23, 3.28, 1.96], [2.47, 6.01, 7.55], [1.1, 11.47, 14.8], [10.32, 5.21, 1.13], [4.86, 0.17, 14.31], [14.32, 5.18, 4.86], [1.51, 14.36, 0.52], [5.58, 13.53, 11.03], [6.96, 11.93, 3.91], [8.4, 0.42, 1.45], [7.64, 8.11, 1.56], [11.26, 2.11, 4.14], [12.26, 3.94, 6.1], [6.79, 13.28, 0.39], [4.98, 10.27, 14.58], [4.74, 9.77, 6.73], [6.39, 1.59, 12.53], [5.56, 5.39, 11.18], [4.52, 6.18, 1.69], [0.66, 8.38, 14.74], [0.1, 6.07, 8.87], [10.6, 6.54, 9.62], [4.2, 12.42, 7.16], [6.69, 4.02, 14.01], [3.03, 3.27, 0.26], [0.0, 8.56, 11.74], [1.25, 4.06, 2.25], [13.84, 8.4, 7.83], [7.33, 9.73, 5.53], [9.86, 10.53, 9.55], [9.21, 8.47, 13.37], [13.02, 7.32, 3.61], [7.76, 4.42, 3.86], [10.36, 6.45, 4.69], [9.81, 8.49, 7.7], [0.91, 10.93, 10.56], [9.31, 4.68, 13.44]]}}, "density": {"method": "The volume that VASP's r²SCAN+rVV10 gave after the learned potential's quench.", "known_error": "It was about 4% under the measured density in 32 chalcogenide glasses and films.", "g_per_cm3": 4.17}, "thermal_conductivity": {"method": "Calculated by the harmonic theory of Allen and Feldman, in r²SCAN+rVV10 without spin, by our plane-wave PAW DFT code. That relaxed the cell's atoms again at its volume, to 0.003 eV/Å, and found its force constants by perturbation theory, at 300 eV and Γ. They were interpolated to 4×4×4 wavevectors, with the long-ranged forces of the Born charges. A mode's diffusivity sums its couplings to the others by the heat flux, and we gave that sum's delta function a Gaussian's standard deviation of 0.42 meV, which is four spacings of the lower half of the modes. The modes have Bose–Einstein statistics, and the structure is frozen at every temperature. Anharmonicity, the long free paths of sound waves, any electrons' heat and a film's interfaces are left out.", "known_error": "It usually reads low, and it failed its check on changes. For about 35 chalcogenide glasses and films at room temperature, it gave a median of about 0.75 of the measured value, and 0.6 to 1.15 for eight in ten. Most bulk selenides read about 0.7, as did Ge₂Sb₂Te₅, the best-measured film, while one laboratory's films and two Te-rich glasses mostly read high. It followed the changes among bulk Ge–Ga–Se glasses, but among like tellurides it did worse than assuming none. Other temperatures are unchecked, and many such glasses soften or crystallise below 600 K.", "cautions": ["Some of these results are doubtful; see the notes after them."], "at_300_k_w_per_m_k": 0.125, "along_x_y_and_z_at_300_k_w_per_m_k": [0.112, 0.118, 0.145], "by_temperature_w_per_m_k": {"100 K": 0.114, "150 K": 0.119, "200 K": 0.122, "250 K": 0.124, "300 K": 0.125, "400 K": 0.126, "500 K": 0.126, "600 K": 0.127}, "notes_on_the_results": {"cautions": ["In this cell, some interpolated modes away from Γ are imaginary, and are left out."]}}, "dielectric_response": {"method": "Perturbation theory in r²SCAN+rVV10 by our DFT code, on one shifted k-point, with the ions' part from the harmonic modes at Γ. One soft mode can dominate that part in a cell.", "known_error": "These weren't checked against measurements, and defect levels in a quenched cell's gap can inflate them. In 99 chalcogenide cells the electronic constant was a median 6% above that of a method in VASP, and the static one 9%. In this cell, the program warned that the k-points may be too few for this response.", "electronic_dielectric_constant": 10.2, "static_dielectric_constant": 20.5, "mean_born_charges_e": {"As": 1.61, "S": -1.56, "Si": 2.56, "Te": -0.03}}, "notes_on_the_results": {"caution": ["Some or all of this glass's cells have partly unmixed, into domains about as wide as a cell. So the values can depend on the cell's size, and needn't be a uniform glass's. "]}, "run_times": ["r²SCAN+rVV10 relaxation, perturbation theory with a field and Allen–Feldman sums in our DFT code (101 atoms): 1,094 s on 16 vCPUs (AMD EPYC)."]}